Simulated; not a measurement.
{"formula": "TlInGaBr3", "space_group": "P2_1/m", "property": "relaxed structure and formation energy", "method": {"name": "r²SCAN+rVV10", "program": "our DFT code"}, "notes": ["The values with spin–orbit coupling rest on a further run, with no atom moved. All the others leave it out. In our tests on six compounds, our DFT code and VASP differed by 0.01 eV per atom on average in the coupling's effect on the formation energy.", "The hull is built from a list of measured and predicted phases of these elements, in the same method. Most of those were relaxed by a learned potential and then loosely by DFT, which in a few left the potential's cell as it was.", "Without spin–orbit coupling, which lowers free atoms of Tl, Pb, Bi and Po, the cohesive energy is too high.", "A label such as Br1 counts that element's sites, in the structure's order.", "The formation energy is relative to hcp Tl, fcc In, α-Ga and solid Br₂.", "Our list of phases has no other structure of this formula, so none was compared.", "Without spin–orbit coupling, the gap in r²SCAN+rVV10 of a halide of Tl or Pb is typically about 10% too narrow."], "caution": "Some of these results are doubtful; see the notes after them.", "structure": {"cell": {"a": 8.405, "b": 4.256, "c": 10.504, "beta": 87.72}, "sites": [["Tl", "2e", 0.272, 0.25, 0.0876], ["In", "2e", 0.8394, 0.25, 0.3191], ["Ga", "2e", 0.5888, 0.25, 0.5459], ["Br", "2e", 0.0094, 0.25, 0.8492], ["Br", "2e", 0.1901, 0.25, 0.4048], ["Br", "2e", 0.4745, 0.25, 0.7819]], "relaxed_in": "r²SCAN+rVV10", "before_relaxation": {"source": "a calculated one from the Alexandria database", "space_group": "P2_1/m", "cell": {"a": 8.607, "b": 4.362, "c": 11.828, "beta": 98.21}, "sites": [["Tl", "2e", 0.1983, 0.25, 0.1371], ["In", "2e", 0.7965, 0.25, 0.3143], ["Ga", "2e", 0.6061, 0.25, 0.5411], ["Br", "2e", 0.0896, 0.25, 0.8472], ["Br", "2e", 0.1696, 0.25, 0.4175], ["Br", "2e", 0.5261, 0.25, 0.7505]]}}, "values": {"formation_energy_eV_per_atom": -0.719, "energy_above_hull_meV_per_atom": 78, "cohesive_energy_eV_per_atom": 2.8, "band_gap_eV": 1.19, "gap_is_direct": false, "least_direct_gap_eV": 1.42, "density_g_per_cm3": 5.56, "volume_Å3_per_atom": 31.29, "magnetic_order": "none", "formation_energy_with_spin_orbit_eV_per_atom": -0.687, "band_gap_with_spin_orbit_eV": 1.1, "least_direct_gap_with_spin_orbit_eV": 1.34, "dimensions_of_bonding": 3, "is_polar": false, "nearest_neighbours_Å": {"Ga–Br": 2.62, "In–Br": 3.02, "Tl–Br": 3.23}, "neighbours": {"Tl": "7 Br at 3.23 to 3.57 Å", "In": "7 Br (3 at 3.02 to 3.12 and 4 at 3.58 to 3.60 Å) and 1 Ga at 3.12 Å", "Ga": "3 Br (1 at 2.62 and 2 at 2.89 Å), 2 Ga at 2.79 Å and 1 In at 3.12 Å", "Br1": "2 In at 3.02 Å and 3 Tl (2 at 3.23 and 1 at 3.40 Å)", "Br2": "2 Ga at 2.89 Å, 3 In (1 at 3.12 and 2 at 3.60 Å) and 1 Tl at 3.38 Å", "Br3": "1 Ga at 2.62 Å, 3 Tl (2 at 3.34 and 1 at 3.57 Å) and 2 In at 3.58 Å"}, "lowest_mixture_of_other_formulas": [{"formula": "TlGaBr3", "space_group": "P2_1/c", "share_of_atoms": 0.417, "formation_energy_eV_per_atom": -0.938, "structure_is_from": "Alexandria"}, {"formula": "InBr", "space_group": "Cmcm", "share_of_atoms": 0.333, "formation_energy_eV_per_atom": -0.741, "structure_is_from": "the Materials Project"}, {"formula": "TlBr", "space_group": "Pm-3m", "share_of_atoms": 0.167, "formation_energy_eV_per_atom": -0.954, "structure_is_from": "the Materials Project"}, {"formula": "Ga", "share_of_atoms": 0.083}], "energy_above_that_mixture_meV_per_atom": 78}, "notes_on_the_results": {"notes": ["DFT reaches this structure both by itself and after a learned potential has taken the relaxation's first steps. No distortion of lower symmetry was looked for, except any that an order of spins or orbitals brings, so the crystal may be unstable against one.", "The crystal's relaxation moved far from the starting structure.", "Through its 7 Br, Tl shares a face with 1 In, edges with 6 Tl, 3 In and 2 Ga, and corners with 6 In and 1 Ga. Through its 7 Br, In shares faces with 1 Tl and 2 In, edges with 3 Tl, 2 In and 1 Ga, and corners with 6 Tl and 6 Ga. Through its 3 Br, Ga shares edges with 2 Tl and 1 In, and corners with 1 Tl, 6 In and 2 Ga (Ga–Br–Ga 95°).", "No moments survive from a start with parallel spins.", "The band gap is indirect, from the zone-boundary point k = (0.5, 0, 0) to a point near k = (0, 0.48, 0.5). The least direct gap lies at a point near k = (0.33, 0, −0.3). Here k is in the reciprocal axes of the conventional cell."], "on_the_method": {"known_error": "On compounds with a large volume per atom in our tests, it missed measured formation enthalpies by 0.06 eV per atom and volumes by 1.7% on average. Its competing phases and elements may have used any of our builds. Put on one zero, their energies agreed within 0.13 meV per atom in nine of ten, but about one magnetic run in fifty ended in another state."}}, "run_times": {"relaxation_and_ground_state": ["The learned potential PET-MAD, first guess at the structure, which DFT may not use (12 atoms): 19 s on 4 vCPUs (AMD EPYC).", "Our DFT code, r²SCAN+rVV10 single point, 3 runs (12 atoms): from 5 s (16 k-points) to 25 s (24 k-points, spin-polarised) on 4 vCPUs, summing to 53 s.", "Our DFT code, r²SCAN+rVV10 relaxation, 4 runs (12 atoms): from 9 s (120 k-points, 2 steps) to 17 s (24 k-points, 11 steps) on 16 vCPUs (Intel Xeon), summing to 50 s.", "Our DFT code, r²SCAN+rVV10 relaxation (12 atoms, 16 k-points, 2 steps): 16 s on 4 vCPUs (Intel Xeon).", "Our DFT code, r²SCAN+rVV10 single point with band energies, 3 runs (12 atoms, 30 k-points): from 9 s (bands at 25 k-points) to 11 s (bands at 72 k-points) on 16 vCPUs (Intel Xeon), summing to 30 s.", "Our DFT code, r²SCAN+rVV10 single point with band energies, 2 runs (12 atoms, 30 k-points): 10 s (bands at 5 k-points) and 13 s (bands at 9 k-points) on 4 vCPUs (Intel Xeon).", "Our DFT code, r²SCAN+rVV10+SOC single point with band energies (12 atoms, 16 k-points, bands at 16 k-points): 6 s on 16 vCPUs (AMD EPYC).", "Together these used 30 vCPU-minutes."]}}